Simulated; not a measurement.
{"formula": "Cs2RbMn2Cl7", "space_group": "I4/mmm", "property": "orbital make-up of the electronic states", "method": {"name": "r²SCAN+U+rVV10 (U = 1.7 eV on Mn), with Löwdin's projections of the states", "program": "our DFT code", "known_error": "In our tests on eleven compounds of Cr to Ni, VASP's U, which acts on other orbitals than our DFT code's, gave the d states 1 to 9 points more of the valence edge, in one made the lowest empty state another band's, and moved the d states' centre up by up to 0.4 eV and the anion's p down by up to 0.6 in the five where those were compared, while another choice of orbitals often changes a share by 10 to 60% of itself."}, "notes": ["Our DFT code projects the states on free atoms' orbitals, made orthogonal by Löwdin's method, and our own script averages over energy, so counts and shares are approximate.", "A shell's centre is the mean energy of the middle 80% of its filled states, over all its element's atoms, and its marks are the means around their 10% and 90% points. Its count includes its share of the bonds, so a formally empty shell has one too.", "Energies are from the valence-band top, and states are counted down to −12 eV, or −17 for Cs 5p, Rb 4p and Cl 3p. A shell may have gaps between its marks, so its centre is a mean and needn't be a level. Weight in a distant band can pull a mark far out, and the centre too.", "The U lowers the filled states of the shell that it acts on and raises the empty ones, so these figures depend on its size.", "The shares of the highest filled and the lowest empty state are means over any states that are degenerate with them. Those within 0.3 eV can differ, since a flatter band nearby can outweigh that state.", "The rest of the states lies in shells that aren't named, such as most elements' outer s, or in no orbital, as between the atoms. At the lowest empty state it is so large that the named shells are a poor description. Most metals' empty p shells aren't projected on, so their neighbours' counts and shares take in part of that weight.", "The empty d shell of Cs isn't projected on, so the other atoms' shares take in part of that weight.", "These states are calculated without spin–orbit coupling, which would split Cs 5p and Rb 4p.", "The remaining notes are on the crystal's structure and ground state.", "In our tests on five chlorides and bromides, the gap in r²SCAN with a U was up to 1.5 eV too narrow.", "r²SCAN+U+rVV10 can choose the wrong magnetic order, or give one to a crystal that really has none."], "values": {"filled_shells": {"Cs 5p": {"electrons_per_atom": 6.0, "centre_eV": -6.53, "lower_mark_eV": -6.6, "upper_mark_eV": -6.2}, "Rb 4p": {"electrons_per_atom": 6.0, "centre_eV": -8.94, "lower_mark_eV": -9.0, "upper_mark_eV": -8.9}, "Mn 3d": {"electrons_per_atom": 5.2, "centre_eV": -2.49, "lower_mark_eV": -3.8, "upper_mark_eV": -0.4}, "Cl 3p": {"electrons_per_atom": 5.7, "centre_eV": -1.76, "lower_mark_eV": -3.6, "upper_mark_eV": -0.7}}, "shares_within_0.3_eV_of_the_valence_band_top_percent": {"Cl 3p": 61, "Mn 3d": 36, "the rest": 3}, "shares_within_0.3_eV_of_the_conduction_band_bottom_percent": {"Mn 3d": 85, "Cl 3p": 3, "the rest": 12}, "shares_of_the_highest_filled_state_percent": {"Cl 3p": 63, "Mn 3d": 35, "the rest": 2}, "shares_of_the_lowest_empty_state_percent": {"Mn 3d": 3, "Cl 3p": 3, "the rest": 94}}, "structure": {"cell": {"a": 5.076, "c": 26.774}, "sites": [["Cs", "4e", 0, 0, 0.182], ["Rb", "2a", 0, 0, 0], ["Mn", "4e", 0, 0, 0.4049], ["Cl", "2b", 0, 0, 0.5], ["Cl", "4e", 0, 0, 0.3113], ["Cl", "8g", 0, 0.5, 0.0912]], "relaxed_in": "r²SCAN+U+rVV10 (U = 1.7 eV on Mn)", "starting_structure": "a calculated one from the Alexandria database"}, "ground_state": {"method": "r²SCAN+U+rVV10", "program": "our DFT code", "energy_above_hull_meV_per_atom": 6, "magnetic_order": "antiferromagnetic"}, "notes_on_the_results": {"notes": ["The highest energy at which Cs 5p holds most of the states is −6.41 eV, and the next band begins 1.60 eV above that. The highest energy at which Rb 4p holds most of the states is −8.91 eV, and the next band begins 2.15 eV above that."]}, "run_times": {"this_property": ["Our DFT code, r²SCAN+U+rVV10 single point with density of states (24 atoms, 4×4×4 k-mesh, 8×8×8 k-mesh for the density of states, spin-polarised): 4.1 min on 16 vCPUs (Intel Xeon)."]}}